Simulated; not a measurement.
{"formula": "LaAu6Al", "space_group": "P4/mmm", "property": "orbital make-up of the electronic states", "method": {"name": "r²SCAN, with Löwdin's projections of the states", "program": "our DFT code", "known_error": "In our tests on 61 crystals, our DFT code and VASP agreed within 0.05 eV on a centre and 1 point on a share nine times in ten, but another choice of orbitals often changes a share by 10 to 60% of itself, and typically moves a centre by 0.1 eV, or by 0.3 for an early metal's d and 0.7 for a metal's p."}, "notes": ["Our DFT code projects the states on free atoms' orbitals, made orthogonal by Löwdin's method, and our own script averages over energy, so counts and shares are approximate.", "A shell's centre is the mean energy of the middle 80% of its filled states, over all its element's atoms, and its marks are the means around their 10% and 90% points. Its count includes its share of the bonds, so a formally empty shell has one too.", "Energies are from the Fermi level, and states are counted down to −12 eV, or −17 for La 5d and Al 3p. A shell may have gaps between its marks, so its centre is a mean and needn't be a level. Weight in a distant band can pull a mark far out, and the centre too.", "Densities of states are of both spins, and are converged to about 5%, except beside narrow peaks and in dips. Those at the Fermi level are averaged over about 0.1 eV, so beside a steep edge they take in its tail.", "The d shell of La is wide enough to take in part of the neighbours' states, so its weight in the filled states and at the Fermi level can be too high.", "The f shell of La is empty in the free atom, so its count is mixed in from other states, and its weight in the filled states and at the Fermi level depends much on the projection.", "These states are calculated without spin–orbit coupling, which would split Au 5d."], "caution": "Some of these results are doubtful; see the notes after them.", "values": {"filled_shells": {"La 5d": {"electrons_per_atom": 2.1, "centre_eV": -2.9, "lower_mark_eV": -6.2, "upper_mark_eV": -0.3}, "La 4f": {"electrons_per_atom": 0.2, "centre_eV": -2.45, "lower_mark_eV": -5.6, "upper_mark_eV": -0.2}, "Au 5d": {"electrons_per_atom": 9.7, "centre_eV": -4.74, "lower_mark_eV": -6.3, "upper_mark_eV": -3.0}, "Al 3p": {"electrons_per_atom": 2.4, "centre_eV": -4.27, "lower_mark_eV": -7.2, "upper_mark_eV": -0.5}}, "states_at_the_fermi_level_per_eV_per_atom": 0.34, "mean_states_per_eV_per_atom_in_ranges_from_the_fermi_level": {"−1.5 to 0 eV": 0.34, "−0.3 to 0 eV": 0.41, "0 to 0.3 eV": 0.3, "0 to 1.5 eV": 0.47}, "shares_at_the_fermi_level_percent": {"La 5d": 21, "Au 5d": 17, "Al 3p": 16, "La 4f": 3, "the rest": 43}, "states_at_the_fermi_level_per_eV_per_atom_of_its_element": {"La 5d": 0.56, "La 4f": 0.087, "Au 5d": 0.077, "Al 3p": 0.42}}, "structure": {"cell": {"a": 4.135, "c": 9.665}, "sites": [["La", "1a", 0, 0, 0], ["Au", "2h", 0.5, 0.5, 0.1382], ["Au", "4i", 0, 0.5, 0.3388], ["Al", "1b", 0, 0, 0.5]], "relaxed_in": "r²SCAN", "starting_structure": "a calculated one from the Alexandria database"}, "ground_state": {"method": "r²SCAN", "program": "our DFT code", "energy_above_hull_meV_per_atom": 73, "magnetic_order": "none"}, "notes_on_the_results": {"notes": ["Within 1.5 eV of the Fermi level the density of states, per eV and atom and averaged over about 0.1 eV, is highest (0.88) at the upper end of that range. Within 1.5 eV of the Fermi level it is lowest (0.22) at −1.15 eV.", "The rest of the states lies in shells that aren't named, such as most elements' outer s, or in no orbital, as between the atoms. At the Fermi level it is so large that the named shells are a poor description. Most metals' empty p shells aren't projected on, so their neighbours' counts and shares take in part of that weight."]}, "run_times": {"this_property": ["Our DFT code, r²SCAN single point with density of states (8 atoms, 324 k-points, 1,792-point k-mesh for the density of states): 10 s on 16 vCPUs (AMD EPYC)."]}}